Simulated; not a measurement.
{"formula": "CsNaLaCl5", "space_group": "C2/c", "property": "Bader charges", "method": {"name": "r²SCAN+rVV10, with Bader's analysis of the density", "program": "our DFT code", "known_error": "In our tests on over 100 crystals, our DFT code's and VASP's mean charges of an element differed by 0.01 e in the median, and by about 0.3 e at most, in perchlorates, where our DFT code's match a calculation with all the electrons."}, "notes": ["A Bader charge is not an oxidation state: in a salt it's usually smaller, and in an alloy it also counts how the atoms share the space.", "Our own script averages the atoms' charges, and gives any maximum of the density on a bond between two like atoms of a non-metal or metalloid to those atoms.", "The remaining notes are on the crystal's structure and ground state.", "The gap of a halide in r²SCAN+rVV10 is typically 25 to 35% too narrow, by our tests."], "structure": {"cell": {"a": 8.777, "b": 13.032, "c": 10.219, "beta": 106.81}, "sites": [["Cs", "4e", 0, 0.3504, 0.25], ["Na", "4e", 0, 0.6762, 0.25], ["La", "4a", 0, 0, 0], ["Cl", "4e", 0, 0.087, 0.25], ["Cl", "8f", 0.1046, 0.1937, 0.5972], ["Cl", "8f", 0.1843, 0.4395, 0.9535]], "relaxed_in": "r²SCAN+rVV10", "starting_structure": "a calculated one from the Alexandria database"}, "values": {"mean_charges_e": {"Cs": 0.89, "Na": 0.89, "La": 2.13, "Cl": -0.78}, "mean_basin_volumes_Å3": {"Cs": 39.8, "Na": 10.4, "La": 20.8, "Cl": 38.4}}, "ground_state": {"method": "r²SCAN+rVV10", "program": "our DFT code", "energy_above_hull_meV_per_atom": 99, "magnetic_order": "none"}, "notes_on_the_results": {"notes": ["The basins leave out 6% of the cell, where the density is under 0.001 electrons per bohr³."]}, "run_times": {"this_property": ["Our DFT code, r²SCAN+rVV10 single point with Bader charges (16 atoms, 84 k-points): 15 s on 16 vCPUs (Intel Xeon)."]}}